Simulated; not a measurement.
{"formula": "In7GaP8", "space_group": "F-43m", "property": "point defect", "of": {"defect": "Si on Ga's site"}, "method": {"name": "HSE06 supercell at one k-point, with the atoms held where r²SCAN+rVV10 left them after a search in PBEsol, and corrected for its size", "program": "VASP 6.6.1, with our DFT code for the band gap and the permittivities, and pydefect 0.10.1 for the correction", "known_error": "Twenty donors' levels were 0.13 eV from measured ones on average, but the eight deeper than 0.1 eV were 0.3 off and the worst 1.2."}, "notes": ["Charges from +1 to −1 were calculated, in a supercell of 64 atoms whose images lie 11.7 Å apart. There, at one mean-value k-point, away from Γ, VASP relaxed nine defect structures with PBEsol, and then, with r²SCAN+rVV10, the best at each charge that the defect held. A relaxation stops, often at its first step in the second functional, once it is predicted to gain under 4 meV more in the first or 8 meV in the second, and that gain is counted. One that runs out of steps may have up to 50 meV left. The size correction (after Kumagai and Oba) uses a static permittivity of 12.5.", "A DX centre isn't ruled out, since the search has missed that deep state of charge −1 in other such donors. Only the nearest neighbours are listed, so longer bonds may be left out.", "A shallow level's depth isn't the hybrid's own, since the model takes its mass and permittivity from the study in r²SCAN."], "caution": "The crystal's structure or ground state is in some doubt; see the notes after the results.", "structure": {"cell": {"a": 11.661}, "sites": [["In", "4a", 0, 0, 0], ["In", "24g", 0.0004, 0.25, 0.25], ["Ga", "4b", 0.5, 0.5, 0.5], ["P", "16e", 0.3804, 0.3804, 0.3804], ["P", "16e", 0.875, 0.875, 0.875]], "relaxed_in": "r²SCAN+rVV10", "starting_structure": "an ordered model of a disordered alloy, made by putting other elements into a structure from the Materials Project or the Crystallography Open Database and relaxing it with the learned potential PET-OMat"}, "values": {"host_band_gap_eV": 1.41, "stable_charges": [1, 0], "transition_levels": [{"charges": "+1/0", "above_valence_band_eV": 1.41, "below_conduction_band_eV": 0.0, "kind": "shallow donor"}]}, "ground_state": {"method": "r²SCAN+rVV10", "program": "our DFT code", "energy_above_hull_meV_per_atom": 14, "magnetic_order": "none"}, "notes_on_the_results": {"notes": ["VASP then ran HSE06 on two of the defect's structures and on the perfect cell, with the atoms held. Those are the states that were stable in r²SCAN or might become so, and the hybrid hasn't tested any other charge. The valence-band top is the perfect cell's highest level, moved by r²SCAN's step from its k-point to the true top, and the gap of 1.4 eV is HSE06's by our DFT code.", "As the Fermi level rises through the gap, the defect's charge goes from +1 to 0. (+1/0) is shallow: no deeper state of its electron was found, and a hydrogen-like model with a calculated band mass of 0.11 free-electron masses binds it by under 0.01 eV. No negative state was found to be stable in the gap.", "Counting from the valence-band top, the study from r²SCAN+rVV10's energies, in the same gap, has (+1/0) shallow, under 0.01 eV from the conduction-band bottom by a hydrogen-like model.", "At a charge of +1, it has 4 P at 2.31 Å, where Ga had 4 P at 2.41 Å.", "The remaining notes are on the crystal's structure and ground state.", "At its size, the gap in r²SCAN+rVV10 is typically 20 to 40% too narrow, by our tests, and can be under half the real one."]}, "run_times": {"this_property": ["Our DFT code, r²SCAN single point, 2 runs (16 atoms): 5 s (3×3×3 k-mesh) and 8 s (5×5×5 k-mesh) on 4 vCPUs (AMD EPYC).", "Our DFT code, r²SCAN single point with band energies, 3 runs (16 atoms): from 6 s (3×3×3 k-mesh, bands at 2 k-points) to 12 s (3×3×3 k-mesh, bands at 22 k-points) on 4 vCPUs (AMD EPYC), summing to 28 s.", "Our DFT code, HSE06 single point (16 atoms, 4×4×4 k-mesh): 46 s on 16 vCPUs (AMD EPYC).", "Our DFT code, r²SCAN DFPT Γ-point phonons, permittivity and Born charges with their ground state (16 atoms, 4×4×4 k-mesh, 6×6×6 k-mesh for the density and further k-points of its own for the field's response): 83 s on 16 vCPUs (AMD EPYC).", "pydefect, finite-size charge corrections, 9 runs: 2 to 3 s each on 4 vCPUs (AMD EPYC), summing to 19 s.", "Its runs, timed or not, include those on the perfect crystal, and the semilocal search for the defect's structures."]}}